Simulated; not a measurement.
{"conductor": "W (bcc)", "space_group": "Im-3m (229)", "shape": "a free-standing wire along [110]", "atoms_in_the_bare_cut's_repeat": "W24", "nominal_diameter_nm_at_r²SCAN's_lattice": 1.04, "series": ["The wires of W (bcc) along [110]"], "about": "The ballistic conductance counts the channels that are open along the current, with the atoms at rest. It's the most that this perfect periodic structure could pass, with ideal contacts, and isn't a resistivity: a real line conducts far less once it's longer than a mean free path, and roughness can scatter its surface's states most.", "method": "Plane-wave PAW DFT in VASP, in r²SCAN, PBEsol, RPBE and PBEsol+SOC, at 450 eV, with the datasets W_sv, about 11 Å of vacuum and no dipole correction. The structure is r²SCAN's, and in PBEsol and RPBE it's scaled evenly to that method's own bulk volume, without being relaxed again. PBEsol+SOC adds spin–orbit coupling to PBEsol's converged potential from a run with no spin, without further self-consistency. The self-consistent run, which gives the work function, has a Gaussian smearing of 0.06 eV, and k-points that span 60 Å or more. In its fixed potential we took the bands and their slopes at 45 k-points in r²SCAN, on a mesh that is 3 times as fine near the Fermi level. Our own script then continued each level linearly across its cell of that mesh, found the chemical potential at 300 K, and averaged the number of open channels over the electrons' energies. The bulk's values are calculated likewise, along the same direction. The nominal diameter and cross-section are those of a cylinder that holds the conductor's atoms at the bulk's mean volume for an atom. The excess energy is at 0 K, over as much of the bulk crystal as its atoms make. 1 fΩ m² is 10⁻¹⁵ Ω m², and one quantum is 77.5 µS.", "structure_found_by": "Of the round cuts of about this diameter through the crystal, we took the one that breaks the fewest bonds for its girth, by a count of bonds and not by DFT. It keeps r²SCAN's bulk lattice along its axis, in the shortest repeat. PBEsol relaxed all its atoms, both as cut and from a shaken start with no symmetry. The shaken one ended no lower, to within 8 meV, so r²SCAN then relaxed the other. Longer repeats and other packings weren't searched, so it needn't be the lowest form, and a real wire might reconstruct or break up. r²SCAN's relaxation has 0.1 eV of smearing, and k-points that span 40 Å or more. With those it also tried a start with parallel moments and one with mixed signs. The cell is 0.066 eV lower with moments, so it was relaxed again with them. r²SCAN's final run at that structure had a largest moment of 0.11 μB and a conductance along [110] of 0.706 per fΩ m². Another start ended in a different state, 5.7 meV higher, with a largest moment of 0.11 μB. We then relaxed the wire once more from that start, with k-points that span 150 Å and the final run's smearing, and with each stage taking the last one's density. On those k-points it ended 4 meV below the earlier structure, which wasn't relaxed again, and on the final run's it lay 5 meV below the first state. The results are all at this last structure, where the other methods start from its moments, and take a start from larger ones only if it ends over 3 meV lower. Another magnetic order may be lower still.", "tests": "Our sums gave free electrons' exact conductance within 1% in one, two and three dimensions, but they can miscount at a node or a small gap, usually upwards, unless the mesh there is very fine. Several metals' bulk conductances are within about 1% of those that a second code, our DFT code, gave by another method, and CoSi's and CuAl2's within 3%. A finer mesh moved most tested bulks' by at most about 1%. In six wires, of Cu, Ru, Mo, NiAl, CoSi and NbAs, a cutoff of 600 eV, 5 Å more vacuum or denser k-points in the self-consistent run moved r²SCAN's conductance by at most 1.3%, its excess energy by 0.2% and its work function by 0.09 eV (2%). Two other settings matter more. ", "lab_check": "The conductance hasn't been checked against measurements. The work functions missed our check, on 24 clean faces of ten elements, in films of 1.5 nm or more, against Derry, Kern and Worth's recommended values (as arXiv:1902.07811 quotes them). On average r²SCAN's were 0.28 eV (5.9%) off, PBEsol's 0.20 eV (4.2%) and RPBE's 0.41 eV (8.7%), mostly too low, where our mark was 5%. Their changes between faces were 38 to 43% off, against a mark of 35%, though about 89% had the right sign.", "doubts": ["Some of these results are doubtful; see the notes after them."], "results": {"r²SCAN": {"ballistic_conductance_along": {"[110]": {"in_quanta_of_2e2_over_h": 5.85, "per_area_of_the_cross_section_per_fOhm_m2": 0.53, "the_bulk's_per_fOhm_m2": 0.791, "over_the_bulk's": 0.67, "quanta_with_the_chemical_potential_shifted_by_eV": {"-0.2": 8.03, "-0.1": 7.81, "+0.1": 6.74, "+0.2": 6.61}, "percent_in_the_up_spin": 42, "conductivity_over_the_bulk's_if_all_states_had_one_lifetime": 0.27}}, "density_of_states_at_the_chemical_potential_per_eV_and_atom_of_the_conductor": 0.589, "the_bulk's_density_of_states": 0.37, "work_function_eV": 4.34, "excess_energy_eV_per_atom": 1.49, "excess_energy_per_nominal_surface_J_m2": 3.9, "moments_in_the_atoms'_spheres_muB": {"least": -0.12, "most": 0.12, "sum": 0.25}}, "PBEsol": {"lengths_scaled_by": 0.9949, "ballistic_conductance_along": {"[110]": {"in_quanta_of_2e2_over_h": 7.01, "per_area_of_the_cross_section_per_fOhm_m2": 0.642, "the_bulk's_per_fOhm_m2": 0.907, "over_the_bulk's": 0.708, "quanta_with_the_chemical_potential_shifted_by_eV": {"-0.2": 9.24, "-0.1": 8.23, "+0.1": 7.36, "+0.2": 6.55}, "percent_in_the_up_spin": 47, "conductivity_over_the_bulk's_if_all_states_had_one_lifetime": 0.253}}, "density_of_states_at_the_chemical_potential_per_eV_and_atom_of_the_conductor": 0.819, "the_bulk's_density_of_states": 0.442, "work_function_eV": 4.41, "excess_energy_eV_per_atom": 1.501, "excess_energy_per_nominal_surface_J_m2": 3.97, "moments_in_the_atoms'_spheres_muB": {"least": -0.01, "most": 0.06, "sum": 0.2}}, "RPBE": {"lengths_scaled_by": 1.008, "ballistic_conductance_along": {"[110]": {"in_quanta_of_2e2_over_h": 7.92, "per_area_of_the_cross_section_per_fOhm_m2": 0.707, "the_bulk's_per_fOhm_m2": 0.819, "over_the_bulk's": 0.862, "quanta_with_the_chemical_potential_shifted_by_eV": {"-0.2": 8.5, "-0.1": 8.53, "+0.1": 7.06, "+0.2": 6.65}, "percent_in_the_up_spin": 46, "conductivity_over_the_bulk's_if_all_states_had_one_lifetime": 0.318}}, "density_of_states_at_the_chemical_potential_per_eV_and_atom_of_the_conductor": 0.879, "the_bulk's_density_of_states": 0.428, "work_function_eV": 4.19, "excess_energy_eV_per_atom": 1.326, "excess_energy_per_nominal_surface_J_m2": 3.41, "moments_in_the_atoms'_spheres_muB": {"least": -0.01, "most": 0.09, "sum": 0.26}}, "PBEsol+SOC": {"lengths_scaled_by": 0.9949, "ballistic_conductance_along": {"[110]": {"in_quanta_of_2e2_over_h": 3.85, "per_area_of_the_cross_section_per_fOhm_m2": 0.353, "the_bulk's_per_fOhm_m2": 0.824, "over_the_bulk's": 0.429, "quanta_with_the_chemical_potential_shifted_by_eV": {"-0.2": 4.93, "-0.1": 5.52, "+0.1": 5.71, "+0.2": 5.01}, "conductivity_over_the_bulk's_if_all_states_had_one_lifetime": 0.0994}}, "density_of_states_at_the_chemical_potential_per_eV_and_atom_of_the_conductor": 0.928, "the_bulk's_density_of_states": 0.411}}, "agreement_on_the_conductance_per_area": {"[110]": {"range_across_methods_as_percent_of_their_mean": 63, "it_is": "below the bulk's in every method"}}, "inside_the_wire": {"about": "In r²SCAN. The shares of the conductance along [110] weigh each state by its projections on the atoms' spheres, which favour d orbitals.", "a_bond_joins_atoms_of_the_ideal_cut_within_A": 3.3, "percent_of_the_bulk's_bonds_lost": 27, "mean_change_in_a_bond's_length_percent": -2.5, "widest_distance_across_between_nuclei_A": 9.4, "percent_of_atoms_that_lost_a_bond": 75, "percent_of_the_conductance_on_those": 85}, "structure_in_r²SCAN": {"repeat_A": [[4.487, 0.0, 0.0]], "currents'_directions": {"[110]": [1.0, 0.0, 0.0]}, "atoms_A": [["W", 0.0, 5.2, 7.84], ["W", 2.244, 5.2, 10.174], ["W", 2.244, 3.626, 7.903], ["W", 0.0, 3.626, 10.111], ["W", 2.244, 6.774, 7.903], ["W", 0.0, 6.774, 10.111], ["W", 0.0, 2.047, 7.83], ["W", 2.244, 2.048, 10.183], ["W", 2.244, 5.2, 5.69], ["W", 0.0, 3.711, 5.691], ["W", 0.0, 5.2, 12.322], ["W", 0.0, 8.353, 7.83], ["W", 2.244, 3.711, 12.322], ["W", 0.0, 6.689, 5.691], ["W", 2.244, 8.352, 10.184], ["W", 2.244, 6.689, 12.322], ["W", 2.244, 2.29, 5.859], ["W", 2.244, 0.566, 8.209], ["W", 0.0, 2.29, 12.155], ["W", 0.0, 0.567, 9.804], ["W", 2.244, 8.11, 5.859], ["W", 0.0, 8.11, 12.155], ["W", 2.244, 9.834, 8.209], ["W", 0.0, 9.833, 9.804]], "their_moments_muB": [0.0, -0.01, -0.02, -0.01, -0.02, -0.01, -0.01, -0.01, -0.12, -0.01, 0.12, -0.01, -0.01, -0.01, -0.01, -0.01, -0.04, 0.11, 0.02, 0.11, -0.04, 0.02, 0.11, 0.11]}, "notes_on_the_results": {"doubts": ["It has moments in r²SCAN, unlike the bulk in these runs. r²SCAN tends to overestimate a metal's moments, so they may be too large or spurious.", "In r²SCAN two starts ended in different states of the spins, and this is the lowest that we found.", "PBEsol's state has some spin, which PBEsol+SOC leaves out, so their difference needn't have the size, or even the sign, of spin–orbit coupling's own effect."]}, "run_times": ["r²SCAN relaxation of a bulk crystal, in VASP, 2 runs (1 atoms): 13 to 32 s each on 16 vCPUs (AMD EPYC, Intel Xeon).", "r²SCAN bands of a bulk crystal, in VASP (1 atoms): 272 s on 16 vCPUs (AMD EPYC).", "PBEsol relaxation of a bulk crystal, in VASP, 2 runs (1 atoms): 5 to 12 s each on 16 vCPUs (AMD EPYC).", "PBEsol bands of a bulk crystal, in VASP (1 atoms): 67 s on 16 vCPUs (Intel Xeon).", "RPBE relaxation of a bulk crystal, in VASP, 2 runs (1 atoms): 11 to 16 s each on 16 vCPUs (AMD EPYC, Intel Xeon).", "RPBE bands of a bulk crystal, in VASP (1 atoms): 48 s on 16 vCPUs (Intel Xeon).", "PBEsol bands with spin–orbit coupling of a bulk crystal, in VASP (1 atoms): 193 s on 16 vCPUs (Intel Xeon).", "PBEsol relaxation of a wire, in VASP, 2 runs (24 atoms): 890 to 912 s each on 32 vCPUs (AMD EPYC, Intel Xeon).", "r²SCAN relaxation of a wire, in VASP, 2 runs (24 atoms): 1,036 to 1,460 s each on 32 vCPUs (AMD EPYC, Intel Xeon).", "r²SCAN single point of a wire, in VASP, 7 runs (24 atoms): 717 to 5,087 s each on 32 vCPUs (AMD EPYC, Intel Xeon).", "r²SCAN bands of a wire, in VASP (24 atoms): 8,160 s on 32 vCPUs (Intel Xeon).", "r²SCAN single point of a bulk crystal, in VASP (1 atoms): 56 s on 16 vCPUs (AMD EPYC).", "PBEsol bands of a wire, in VASP, 2 runs (24 atoms): 2,833 to 3,651 s each on 32 vCPUs (AMD EPYC).", "PBEsol single point of a wire, in VASP, 2 runs (24 atoms): 381 to 929 s each on 32 vCPUs (AMD EPYC, Intel Xeon).", "PBEsol single point of a bulk crystal, in VASP (1 atoms): 30 s on 16 vCPUs (Intel Xeon).", "RPBE bands of a wire, in VASP, 2 runs (24 atoms): 2,934 to 3,193 s each on 32 vCPUs (AMD EPYC).", "RPBE single point of a wire, in VASP, 2 runs (24 atoms): 540 to 758 s each on 32 vCPUs (AMD EPYC).", "RPBE single point of a bulk crystal, in VASP (1 atoms): 32 s on 16 vCPUs (AMD EPYC).", "PBEsol bands with spin–orbit coupling of a wire, in VASP, 2 runs (24 atoms): 6,283 to 6,624 s each on 32 vCPUs (AMD EPYC).", "r²SCAN relaxation and then bands of a wire, in VASP (24 atoms): 8,908 s on 32 vCPUs (AMD EPYC)."]}